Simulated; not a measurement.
{"formula": "Cu3MnSe2S2", "space_group": "C2", "property": "lattice thermal conductivity", "of": {"temperature_K": 300}, "method": {"name": "the phonons' Boltzmann equation with three-phonon, four-phonon and isotope scattering but none by electrons or spins, and wave-like tunnelling between branches, on forces from r²SCAN", "program": "The DFT code, phono3py 4.13 and FourPhonon 1.3, with our own scripts for the force constants", "known_error": "In our test on six metals, against the lattice's part in published calculations that have the electrons' scattering, three came within 15% and three were about 2 to 4 times too high, and four carbides and nitrides that we checked for their high values were 4 to 9 times too high."}, "notes": ["Se and S are ordered here on sites with like surroundings, over which a real sample may mix them at random. The conductivity is the ordered model's. Scattering by disorder is left out, so the disordered alloy's may be several times lower, above all where it mixes unlike masses.", "The conductivity is a mean over directions, for the perfect lattice as it is at 0 K, whether or not that survives to this temperature.", "The force constants were fitted to the forces in 178 randomly displaced supercells, without the long-range forces of Born charges, which need a gap.", "The forces are those of the ferrimagnetic state that was calculated, at 0 K. Heat that the spins carry is left out, and so is their scattering of phonons. That scattering would lower the lattice's part, above all where the spins are disordered.", "In r²SCAN the crystal has no gap, or one of under 0.1 eV. Heat that electrons carry, which is most of a good metal's, is left out, and so is their scattering of phonons. In our test, InAs, InSb and black phosphorus, whose calculated gaps are under 0.1 eV, came within 13% of their measured conductivities. Cu, TiC and θ-TaN came within 15% of the lattice's part in published calculations that have that scattering, but W was 4 times as high. Al was about 2 to 3.5 times as high as published even without it. TiN, HfN, TaC and NbC, which were checked for their high values, were 4 to 9 times as high as published lattice parts.", "The strongest bonds set the cubic forces' share, which says little of a loosely held atom.", "The carriers' medians are weighted by the heat that each mode carries, and that of the free path needn't be the product of the other two. These medians follow whichever modes still carry the heat, so more scattering can raise them.", "Branches are counted from the lowest at each wavevector.", "The phonons' mesh has 1,210 wavevectors, and a listed mode's share of the heat is that of all its equivalent wavevectors together. The modes nearest Γ also stand for the longer waves that the mesh misses, so their shares, and those of the lowest frequencies, depend on the mesh. The four-phonon rates are sampled at random, so the lifetime and share of a mode that is scattered mostly that way can be far off.", "Tunnelling between branches is in the conductivity, and is left out of the shares of the heat and of the medians.", "An element's sites are numbered in the order in which the structure lists them.", "The heat capacity and the diffusivity too are the vibrations' alone.", "The supercells' electrons are smeared by 0.2 eV, which weakens any anomaly that comes from the Fermi surface.", "Wavevectors q are in the reciprocal axes of the conventional cell.", "The remaining notes are on the crystal's structure and ground state.", "Without a U, r²SCAN can turn an insulating sulfide or selenide with moments into a metal, as r²SCAN did GaV₄S₈ in our tests, though most such metals had no gap in HSE06 either.", "r²SCAN can give a metal moments that are too large, or that the real one lacks, and can choose the wrong order."], "caution": "Some of these results are doubtful; see the notes after them.", "structure": {"cell": {"a": 11.989, "b": 5.371, "c": 5.378, "beta": 116.59}, "sites": [["Cu", "2a", 0, 0, 0], ["Cu", "4c", 0.25, 0.4761, 0.2721], ["Mn", "2b", 0, 0.455, 0.5], ["Se", "4c", 0.1256, 0.727, 0.8768], ["S", "4c", 0.1262, 0.2247, 0.3748]], "relaxed_in": "r²SCAN", "starting_structure": "a calculated one from the Open Quantum Materials Database"}, "values": {"conductivity_W_per_m_K": 3.8, "conductivity_by_axis_W_per_m_K": {"a": 4.0, "b": 3.6, "c": 3.8}, "isotopically_pure_conductivity_W_per_m_K": 3.8, "conductivity_in_100_nm_grains_W_per_m_K": 2.2, "conductivity_by_axis_within_one_100_nm_grain_W_per_m_K": {"a": 2.4, "b": 2.1, "c": 2.2}, "frequency_below_which_heat_is_carried_in_100_nm_grains_cm-1": {"50%": 41, "90%": 103}, "percent_of_heat_by_the_lowest_three_branches_in_100_nm_grains": 78, "lattice_thermal_diffusivity_mm2_per_s": 1.9, "isochoric_heat_capacity_MJ_per_m3_K": 2.0, "heat_carriers": {"median_free_path_nm": 55, "median_speed_km_per_s": 2.0, "median_lifetime_ps": 25, "percent_of_heat_capacity_that_carries_half_the_heat": 0.68}, "frequency_below_which_heat_is_carried_cm-1": {"50%": 36, "90%": 72}, "percent_of_heat_by_frequency_cm-1": {"0 to 20": 16, "20 to 40": 48, "40 to 60": 23, "60 to 80": 4, "80 to 100": 2, "100 to 120": 3, "over 120": 4}, "percent_of_heat_by_branch": {"1": 28, "2": 28, "3": 30, "4": 1, "5": 1, "6": 1, "7 to 24": 10}, "modes_that_carry_the_most_heat": [{"branch": 3, "at": "q = (0, 0, 1/11)", "equivalent_wavevectors": 2, "frequency_cm-1": 27, "speed_km_per_s": 4.2, "lifetime_ps": 90, "percent_of_heat": 3.6}, {"branch": 3, "at": "q = (1/5, 0, 0)", "equivalent_wavevectors": 2, "frequency_cm-1": 25, "speed_km_per_s": 4.0, "lifetime_ps": 91, "percent_of_heat": 3.1}, {"branch": 3, "at": "q = (1/5, 1/11, 0)", "equivalent_wavevectors": 4, "frequency_cm-1": 36, "speed_km_per_s": 4.1, "lifetime_ps": 47, "percent_of_heat": 3.0}, {"branch": 3, "at": "q = (0, 1/11, 0)", "equivalent_wavevectors": 2, "frequency_cm-1": 23, "speed_km_per_s": 4.0, "lifetime_ps": 87, "percent_of_heat": 2.9}, {"branch": 3, "at": "q = (0, 1/11, 1/11)", "equivalent_wavevectors": 4, "frequency_cm-1": 37, "speed_km_per_s": 4.2, "lifetime_ps": 44, "percent_of_heat": 2.9}, {"branch": 3, "at": "q = (1/5, 1/11, −1/11)", "equivalent_wavevectors": 4, "frequency_cm-1": 38, "speed_km_per_s": 4.2, "lifetime_ps": 36, "percent_of_heat": 2.3}, {"branch": 3, "at": "q = (1/5, 0, −1/11)", "equivalent_wavevectors": 2, "frequency_cm-1": 28, "speed_km_per_s": 4.2, "lifetime_ps": 59, "percent_of_heat": 2.3}, {"branch": 2, "at": "q = (0, 1/11, 1/11)", "equivalent_wavevectors": 4, "frequency_cm-1": 16, "speed_km_per_s": 2.1, "lifetime_ps": 85, "percent_of_heat": 1.4}], "heat_capacity_weighted_anharmonic_linewidth_percent_of_frequency": 2.7, "that_linewidth_without_four_phonon_scattering_percent": 1.5, "cubic_forces_at_classical_thermal_displacements_percent_of_harmonic": 29, "four_phonon_percent_of_heat_carrying_phonons_scattering": 25, "tunnelling_percent_of_conductivity": 3}, "ground_state": {"method": "r²SCAN", "program": "dft", "energy_above_hull_meV_per_atom": 40, "magnetic_order": "ferrimagnetic"}, "notes_on_the_results": {"notes": ["Its phonons live so long that scattering by electrons, which is left out, may well dominate. So the conductivity may be several times too high, and fall too fast with temperature.", "The conductivity would be 38% higher without four-phonon scattering, and unchanged in the relaxation-time approximation.", "Our own correction for the longest sound waves, which phono3py's mesh samples poorly, gives 14% of the conductivity.", "The grains' walls are taken to scatter every phonon. The conductivity in grains includes 0.11 W/(m K) of tunnelling, which was calculated again with the walls' scattering added to the modes' widths. The values by axis within one grain include tunnelling.", "By the fitted force constants, the lowest optical mode at Γ is 70 cm⁻¹, with 58% of its kinetic energy on Cu (39% on Cu2 and 20% on Cu1) and 32% on Se; and the lowest mode of the waves that double the cell, at q = (1/2, 1/2, 0), is 44 cm⁻¹, with 52% of its kinetic energy on Cu (28% on Cu2 and 24% on Cu1) and 36% on Se. A mode can be low because its atoms are heavy, so these shares needn't show which atom is held most loosely.", "A separate calculation of its harmonic spectrum, by frozen waves, found no imaginary mode at its own wavevectors."]}, "run_times": {"this_property": ["Drawing of randomly displaced supercells: 2 s on 4 vCPUs (AMD EPYC).", "r²SCAN single point, 182 runs (spin-polarised): from 15 s (24 atoms, 32 k-points) to 2.4 min (40 atoms, 32 k-points) on 16 vCPUs, summing to 2.6 h.", "phono3py and FourPhonon, phonon Boltzmann transport with three-phonon scattering and randomly sampled four-phonon processes, after a fit of force constants to given forces (8 atoms, 1,210 three-phonon q-points): 4.6 min on 16 vCPUs (Intel Xeon).", "Together these used 43 vCPU-hours."]}}